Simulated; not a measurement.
{"formula": "Sr2GaSn3", "space_group": "Pmm2", "property": "Mössbauer parameters", "of": {"nucleus": "119Sn"}, "method": {"name": "r²SCAN", "program": "dft", "known_error": "In our tests its isomer shifts missed 27 measured ones by 0.12 mm/s on average, and its splittings were typically a quarter off, and too large for tin(II)."}, "notes": ["The parameters are for atoms at rest. Velocities are for the γ ray of 23.87 keV. The splitting has the sign of eQVzz, for the excited level's tabulated quadrupole moment Q of −132 mb (Stone, IAEA, INDC(NDS)-0833, 2021). A site's number counts its element's sites in the structure's order.", "The isomer shift is against CaSnO₃ or SnO₂, from the density at the nucleus by a straight line that is fitted to the measured shifts of 27 sites. How well it ranks similar crystals hasn't been tested.", "Spin–orbit coupling is left out, which can move the gradients at and beside Sn. In our tests it moved some heavy elements' by next to nothing, and Bi's in Bi₂Se₃ by over half.", "Where the asymmetry is near 1, the signs and Vzz's axis say little."], "structure": {"cell": {"a": 4.493, "b": 4.718, "c": 8.879}, "sites": [["Sr", "1a", 0, 0, 0], ["Sr", "1c", 0.5, 0, 0.4913], ["Ga", "1b", 0, 0.5, 0.334], ["Sn", "1b", 0, 0.5, 0.6368], ["Sn", "1d", 0.5, 0.5, 0.1775], ["Sn", "1d", 0.5, 0.5, 0.8347]], "relaxed_in": "r²SCAN", "starting_structure": "a calculated one from the Alexandria database"}, "values": {"sites": {"Sn1": {"isomer_shift_mm_per_s": 2.1, "quadrupole_splitting_mm_per_s": -1.04, "Vzz_1e21_V_per_m2": 11.4, "asymmetry": 0.78, "Vzz_axis": "along c (towards a neighbouring Ga)"}, "Sn2": {"isomer_shift_mm_per_s": 2.09, "quadrupole_splitting_mm_per_s": -0.92, "Vzz_1e21_V_per_m2": 10.8, "asymmetry": 0.39, "Vzz_axis": "along c"}, "Sn3": {"isomer_shift_mm_per_s": 2.25, "quadrupole_splitting_mm_per_s": -1.11, "Vzz_1e21_V_per_m2": 12.0, "asymmetry": 0.88, "Vzz_axis": "along c (towards a neighbouring Sn)"}}, "mean_isomer_shift_mm_per_s": 2.15}, "ground_state": {"method": "r²SCAN", "program": "dft", "energy_above_hull_meV_per_atom": 111, "magnetic_order": "none"}, "notes_on_the_results": {"notes": ["By Löwdin's projections, Sn1's valence shell holds 1.32 s and 2.80 p electrons, of which the p orbital along the axis of Vzz holds 0.81 electrons, and the two across it 0.99 each on average; Sn2's valence shell holds 1.30 s and 2.81 p electrons, of which the p orbital along the axis of Vzz holds 0.83 electrons, and the two across it 0.99 each on average; Sn3's valence shell holds 1.41 s and 2.78 p electrons, of which the p orbital along the axis of Vzz holds 0.81 electrons, and the two across it 0.99 each on average. These counts move charge from anions to cations, so they compare only between sites with like neighbours, and to about 0.03 electron. In our tests an imbalance of under 0.2 electron followed the gradient poorly. In a few test crystals an s electron was worth about +3.6 mm/s of shift, and a p electron −0.4."]}, "run_times": {"this_property": ["r²SCAN single point with electric field gradients (6 atoms, 2,156 k-points): 20 s on 16 vCPUs (AMD EPYC).", "r²SCAN single point with electric field gradients (6 atoms, 1,000 k-points): 1.9 min on 4 vCPUs (Intel Xeon).", "r²SCAN single point (6 atoms, 448 k-points): 61 s on 4 vCPUs (Intel Xeon).", "Together these used 17 vCPU-minutes."]}}